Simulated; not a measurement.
{"formula": "KGdHgSe3", "space_group": "Cmcm", "property": "magnetic ordering temperature, exchange couplings and magnons", "method": {"name": "r²SCAN+rVV10 fit to collinear orders' energies, with a classical Monte Carlo", "program": "The DFT code and UppASD 6.0.2", "known_error": "Our tests had too few crystals with such spins to give its error."}, "notes": ["The couplings are from the energies of collinear orders, with the relaxed crystal held. 12 runs were made, in cells of up to 24 atoms. The k-meshes have 12 to 24 points.", "The Curie–Weiss temperature is much rougher than an ordering temperature, and can have the wrong sign where couplings compete.", "A coupling's neighbours are the number of such pairs that an atom of its first site has, on average.", "With the same couplings, quantum spins S would have mean-field and Curie–Weiss temperatures (S + 1)/S times as large as these classical ones.", "The model leaves out the spins' dipolar energy, which matters where they order at a few kelvin.", "The values leave out spin–orbit coupling.", "The remaining notes are on the crystal's structure and ground state.", "The gap in r²SCAN+rVV10 is typically 20 to 30% too narrow, by our tests.", "With spin–orbit coupling a gap in r²SCAN+rVV10 is usually too narrow, so it needn't be nearer the real one than the gap without.", "r²SCAN+rVV10 can choose the wrong magnetic order, or give one to a crystal that really has none."], "caution": "Some of these results are doubtful; see the notes after them.", "values": {"neel_temperature_K": 2.2, "mean_field_temperature_K": 5.9, "curie_weiss_temperature_K": -6.9, "model_keeps_the_order": true, "magnon_bandwidth_meV": 0.44, "fastest_magnon_speed_km_per_s": 0.23, "mean_spins_with_what_they_induce_μB": {"Gd": 7.0}, "chief_couplings": [{"pair": "Gd–Gd", "distance_Å": 4.23, "neighbours": 2, "spins": "opposed", "J_meV": -0.53}, {"pair": "Gd–Gd", "distance_Å": 5.53, "neighbours": 2, "spins": "opposed", "J_meV": -0.29}, {"pair": "Gd–Gd", "distance_Å": 6.96, "neighbours": 4, "spins": "parallel", "J_meV": -0.03}]}, "structure": {"cell": {"a": 4.233, "b": 14.531, "c": 11.054}, "sites": [["K", "4c", 0, 0.2514, 0.25], ["Gd", "4a", 0, 0, 0], ["Hg", "4c", 0, 0.5439, 0.25], ["Se", "4c", 0, 0.9261, 0.25], ["Se", "8f", 0, 0.3662, 0.5474]], "relaxed_in": "r²SCAN+rVV10", "starting_structure": "a calculated one from the Alexandria database"}, "ground_state": {"method": "r²SCAN+rVV10", "program": "dft", "energy_above_hull_meV_per_atom": 32, "magnetic_order": "antiferromagnetic"}, "notes_on_the_results": {"notes": ["They are fitted to E = −Σ J e·e over pairs of unit vectors, so a positive J favours parallel spins. There are 4 couplings, out to 7.6 Å, which take in those of longer bonds. Of the couplings, 1 is too small to tell from none, and taken as none. The model lacks a coupling between spins two steps apart along a row of neighbours, at 8.5 Å, which no order in a merely doubled cell can show. The fit misses the energies by 0.04 meV per spin, where those energies span 1.7 meV per spin. So large a misfit could hide weak couplings that matter, so the results are rough.", "All of one atom's couplings add up to: Gd +1.53 meV. In such a sum each counts as positive where it favours this order. In the model, parallel spins lie 1.7 meV per spin above this order, with the structure held.", "In the model this order is stable against every small turn, so no spiral, canting or other order lies lower. But the coupling that the model lacks, two steps along a row, can turn such an order into a spiral, and usually lowers the ordering temperature. So a spiral isn't ruled out for the crystal.", "In one direction its order has next to no stiffness, since its layers or chains are hardly coupled or since couplings cancel, and a lone layer or chain of such spins never quite orders. So the Monte Carlo's figure is only an estimate: the temperature at which the order spreads across the finite sample that was simulated, or across one of its layers. Whether and where the real crystal orders would depend on its anisotropy and on quantum fluctuations, which are left out.", "The magnons are from linear spin-wave theory without anisotropy. The long waves' speed in the slowest direction couldn't be settled.", "The remaining notes are on the crystal's structure and ground state.", "The ground state's band edges weren't searched for again with spin–orbit coupling, so its gap with that may be too wide."]}, "run_times": {"this_property": ["r²SCAN+rVV10 single point, 7 runs (24 atoms, spin-polarised): from 8 s (12 k-points) to 21 s (15 k-points) on 16 vCPUs, summing to 1.7 min.", "r²SCAN+rVV10 single point, 5 runs (spin-polarised): from 31 s (12 atoms, 24 k-points) to 63 s (24 atoms, 12 k-points) on 4 vCPUs (Intel Xeon), summing to 3.7 min.", "UppASD, classical Heisenberg Monte Carlo temperature scan with the model's ground state and spin waves (4 spins and 16 couplings per cell, supercells of some thousands of spins): 25 s on 16 vCPUs (Intel Xeon).", "Together these used 48 vCPU-minutes."]}}